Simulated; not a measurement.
{"formula": "Ag2Ga8Al", "space_group": "C2/m", "property": "optical response and colour of a metal", "method": {"name": "r²SCAN", "program": "dft", "known_error": "In our tests on 21 metals, its reflectance near 633 nm missed the measured one by 4 percentage points in the median, but by 19 to 28 in copper, TiN and AuAl₂, and in an earlier test by 38 in VN."}, "notes": ["The spectrum is that of independent particles, without local fields or spin–orbit coupling. The free electrons' damping isn't calculated, but taken as 0.1 eV. The transitions between bands are smeared by 0.1 eV, and their lifetimes, which would smooth peaks and dips, are left out.", "A reflectance is a flat surface's at normal incidence, and the colour is that of its mirror reflection in daylight. They and ε are means over polarisations. The film is free-standing and has that mean ε, and the sunlight is AM1.5G. The sphere is far smaller than the wavelength, and a value for a range is a mean over photon energy.", "The lowest plasmon is taken as the first energy at which ε₁ rises through zero with an ε₂ under 2, or under 5 if that zero is sharp. The strongest peak of energy loss can lie far higher. Over 8 eV ε₁ often grazes zero, so the plasmon can be many eV wide, and another zero could have counted. Its energy hasn't been tested against measurement."], "values": {"unscreened_plasma_energy_of_free_electrons_eV": 5.41, "least_unscreened_plasma_energy_over_polarisations_eV": 4.73, "polarisation_of_plasmon_and_onset": "in the direction in which the crystal conducts best", "lowest_plasmon_eV": 13.3, "interband_onset_eV": null, "reflectance_percent": {"450 nm": 76, "550 nm": 73, "633 nm": 72, "650 nm": 72}, "permittivity_at_633_nm": {"ε1": -18, "ε2": 35}, "interband_ε2": {"0.5 eV": 117, "0.75 eV": 97, "1 eV": 69, "1.25 eV": 49, "1.5 eV": 45, "2 eV": 34, "3 eV": 15, "5 eV": 3.3}, "plasmonic_quality_−ε1/ε2_at_633_nm": 0.5, "colour_CIELAB": {"L*": 88, "a*": 0, "b*": -2, "C*": 2}, "sunlight_absorbed_by_an_opaque_piece_percent": 26, "daylight_through_a_10_nm_film_percent": 11, "width_of_hyperbolic_range_eV": 0.0, "absorption_of_a_small_sphere_in_water_um2_per_um3": {"400 to 700 nm": 7.3, "700 to 1350 nm": 2.7}, "mean_interband_ε2_from_800_to_2500_nm": 72}, "structure": {"cell": {"a": 11.034, "b": 8.287, "c": 4.66, "beta": 101.14}, "sites": [["Ag", "4i", 0.1293, 0, 0.5604], ["Ga", "4i", 0.2516, 0, 0.1255], ["Ga", "4i", 0.3751, 0, 0.6867], ["Ga", "8j", 0.0654, 0.2912, 0.7843], ["Al", "2a", 0, 0, 0]], "relaxed_in": "r²SCAN", "starting_structure": "a calculated one from the Alexandria database"}, "ground_state": {"method": "r²SCAN", "program": "dft", "energy_above_hull_meV_per_atom": 103, "magnetic_order": "none"}, "notes_on_the_results": {"notes": ["The free electrons' plasma energy is 5.41 eV (6.3 at 26° from c, 5.1 along b and 4.7 at 15° from a). The plasmon is given for light polarised in the direction in which the crystal conducts best. With the transitions between bands, the lowest plasmon lies at 13.30 eV, where that polarisation's ε₁ rises through zero and ε₂, with the free electrons' part, is 0.39.", "For light polarised in the direction in which the crystal conducts best, the ε₂ of the transitions between bands is already over 1 at 0.3 eV, the lowest energy that is looked at, so no onset is given. A clear window, in which it stays under 1 just above the plasmon, is looked for only where the plasmon lies under 5 eV.", "At 633 nm, by axis, ε is −35 + 32i nearly perpendicular to the ab plane, −13 + 35i along b and −4.8 + 39i at 4° from a. Depending on the polarisation, the reflectance runs from 66 to 81%, a contrast of 16 points by the unrounded values.", "The absorption of a small sphere of it in water has no strong, clear peak between 0.5 and 5 eV, but rises to 87 μm² per μm³ by 5 eV. The sphere's plasmon needs ε₁ near −3.5 and a small ε₂."]}, "run_times": {"this_property": ["r²SCAN single point with independent-particle optics (11 atoms, 320 k-points, 80-point k-mesh for the optics, 135 bands, k·p interpolation between the k-points): 35 s on 16 vCPUs (AMD EPYC)."]}}